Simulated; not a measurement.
{"property": "binding energies and charge levels of a defect pair", "host": "4H-SiC", "formula": "SiC", "space_group": "P6_3mc", "defect": "As on a site of Si next to Be on a site of Si", "symbol": "As_Si–Be_Si", "method": "The defects' values and the gaps are calculated by DFT, and not measured. The main ones are the hybrid HSE06's, with r²SCAN's beside them where those were obtained. The program is the DFT code, a plane-wave PAW code, at 420 eV, with one mean-value k-point in each supercell. In every functional the cell is held at r²SCAN's lattice, and the host's sites and the distances between them are r²SCAN's. At each charge r²SCAN relaxed many starts in the small cell (sites, bonds made or broken, spins and random moves), and the best of those in the main cell. HSE06 then relaxed the best few at the charges that might be stable, with further starts where a carrier might settle on one atom. In the main cell the lowest states' energies add r²SCAN's change from that k-point to a 2×2×2 mesh. Charged cells have Kumagai and Oba's correction (Phys. Rev. B 89, 195205), by our own code, with the static permittivity. Band edges are the perfect crystal's in the same functional, a hybrid's from a coarse mesh plus r²SCAN's change to a fine one, and they aren't shifted to the measured gap. As a check of the size, r²SCAN's lowest structures were relaxed again in the large cell. There is no spin–orbit coupling, dispersion term or vibrational energy. Each run's spin is collinear and fixed. Open shells with no net spin were tried only on dangling bonds in a covalent crystal, or where some moments had turned over by themselves. Holes on separate anions were mostly tried only with parallel spins, so their net spin is undecided.", "known_error": "Against 60 measured levels of pairs, most of them in Si and none a deep one in an oxide, this method's HSE06 missed by 0.09 eV on average and by at most 0.42, so close levels or spins may be in the wrong order, and 14 of the 60 came out metastable or at or beyond a band's edge. Against 18 measured binding energies HSE06 missed by 0.21 eV on average and by at most 0.74, nearly always binding too strongly. Other functionals' values weren't checked against measurements. Levels in wide-gap oxides and nitrides are probably less sure, since they move with the share of exact exchange. The large cell moved about 95% of r²SCAN's levels and bindings by 0.09 eV or less, though it tends to move a layered host's further. Searching 61 defects again, with three times the random moves, found a lower state in HSE06 for 5 of them, by 0.2 to 0.5 eV, and at 7 of 183 stable charges.", "definitions": "The two parts are nearest neighbours of their kinds of site, and an interstitial lies beside its partner or on an atom beside it. A binding energy is the separate parts' energy less the pair's, so it's positive where they attract. At a fixed charge the parts share it in the cheapest way that their counted states allow, which may leave a hole (h⁺) or an electron (e⁻) to the crystal. At a given Fermi level each has its own stable charge, and electrons come and go at that level. A neutral defect is the lowest of its neutral state and its charged ones with their carriers given to the crystal, at the band's edge or self-trapped. Each charge has the lowest sites, shape and spin that were found for it, so a level may join states on unlike sites. Levels are thermodynamic. Stable charges, structures and unlabelled values are HSE06's. A level at or just beyond an edge is of a localised state, and may lie inside the real gap, above all where HSE06's is too narrow. Another functional's values are for the same charges, from its own valence band, and may lie outside its own gap. They're left out where no such state was obtained in it, or its lowest isn't counted. A state isn't counted if a carrier has over 30% of its weight spread on the far half of the atoms, so shallow, hydrogen-like levels are missing, and such a donor or acceptor shows as charged across the gap. Nor is one in which the host breaks down at an extreme charge, by joining its anions with more holes than the parts bring or by further atoms leaving their sites, though most that have a milder charge's shape do count, as do most pairs with v_O at +2. Such states weren't searched in full. A state's energy is its cell's less the perfect cell's, with its electrons exchanged at the valence band's top and no reservoir for its atoms. Its nearest atoms are in Å from its middle. An atom's moment is the spin in its share of the cell, which can be a neighbour's dangling bond's. A small v is a vacancy.", "notes_with_values_in_HSE06_unless_they_name_another_method": ["Some of these results are doubtful; see the notes after them."], "band_gap_eV": {"HSE06": 3.14, "r2SCAN": 2.6}, "binding_energies": {"at_fixed_charge": [{"reaction": "As_Si(+1) + Be_Si(-1) → As_Si–Be_Si(0)", "binding_eV": {"HSE06": 0.56, "r2SCAN": 0.56, "r2SCAN_in_the_large_cell": 0.55}}, {"reaction": "As_Si(+1) + Be_Si(-2) → As_Si–Be_Si(-1)", "binding_eV": {"HSE06": 0.98, "r2SCAN": 0.97, "r2SCAN_in_the_large_cell": 0.94}}], "by_fermi_level_in_HSE06": [{"fermi_level": "the valence band's top", "reaction": "As_Si(+1) + Be_Si(0) + e⁻ → As_Si–Be_Si(0)", "binding_eV": {"HSE06": 0.21}}, {"fermi_level": "mid-gap", "reaction": "As_Si(+1) + Be_Si(-2) → As_Si–Be_Si(-1)", "binding_eV": {"HSE06": 0.98}}, {"fermi_level": "the conduction band's bottom", "reaction": "As_Si(+1) + Be_Si(-2) → As_Si–Be_Si(-1)", "binding_eV": {"HSE06": 0.98}}], "between_neutral_defects_in_HSE06": {"binding_eV": {"HSE06": 3.35}, "with_their_carriers_in_the_crystal": ["As_Si(+1)"]}}, "stable_charges_in_HSE06": [0, -1], "charge_transition_levels": [{"transition": "(0/-1)", "above_valence_band_eV": {"HSE06": 0.71, "r2SCAN": 0.41, "r2SCAN_in_the_large_cell": 0.42}, "below_conduction_band_in_HSE06_eV": 2.43}], "levels_at_or_just_beyond_an_edge_in_HSE06": [{"transition": "(+1/0)", "above_valence_band_eV": {"HSE06": -0.08, "r2SCAN": -0.22}, "below_conduction_band_in_HSE06_eV": 3.22}], "parts_alone": {"As_Si": {"stable_charges_in_HSE06": [1], "charge_transition_levels": []}, "Be_Si": {"stable_charges_in_HSE06": [0, -1, -2], "charge_transition_levels": [{"transition": "(0/-1)", "above_valence_band_eV": {"HSE06": 0.35, "r2SCAN": 0.15, "r2SCAN_in_the_large_cell": 0.17}, "below_conduction_band_in_HSE06_eV": 2.79}, {"transition": "(-1/-2)", "above_valence_band_eV": {"HSE06": 1.13, "r2SCAN": 0.82, "r2SCAN_in_the_large_cell": 0.81}, "below_conduction_band_in_HSE06_eV": 2.01}]}}, "states": [{"method": "HSE06, with r²SCAN's change to the finer mesh in its energy", "charge": 1, "stable_for_fermi_levels_eV": null, "net_spin_μB": 2, "structure": "One As lies on a 4-fold site of Si, with 4 C at 1.89 to 1.93 Å. One Be lies on a 4-fold site of Si, with 4 C at 1.78 to 2.06 Å. Those two atoms are 3.00 Å apart. Its largest moments, in μB, are 0.46 on C, 0.40 on C, 0.24 on C and 0.15 on Be.", "energy_eV": {"HSE06": -3672.539}, "of_which_Kumagai_Oba_correction_eV": 0.145}, {"method": "HSE06, with r²SCAN's change to the finer mesh in its energy", "charge": 0, "stable_for_fermi_levels_eV": [0.0, 0.71], "net_spin_μB": 1, "structure": "One As lies on a 4-fold site of Si, with 4 C at 1.89 to 1.94 Å. One Be lies on a 4-fold site of Si, with 4 C at 1.81 to 2.26 Å. Those two atoms are 2.96 Å apart. Its largest moments, in μB, are 0.57 on C.", "energy_eV": {"HSE06": -3672.619}, "of_which_Kumagai_Oba_correction_eV": 0, "nearest_atoms": ["As 0.76 -0.33 1.23", "Be -0.76 0.33 -1.23", "C -2.30 -0.34 -1.92", "C 0.79 -0.34 -1.91", "C -0.78 0.55 0.60", "C 2.35 0.56 0.60", "C 0.79 -2.15 0.60", "C 0.79 -0.35 3.16", "C -0.75 2.47 -1.97"], "next_state_found": {"method": "HSE06, with r²SCAN's change to the finer mesh in its energy", "higher_by_eV": {"HSE06": 0.03}, "net_spin_μB": 1, "structure": "One Be lies on a 4-fold site of Si, with 4 C at 1.82 to 2.26 Å. One As lies on a 4-fold site of Si, with 4 C at 1.90 to 1.94 Å. Those two atoms are 2.90 Å apart. Its largest moments, in μB, are 0.58 on C."}}, {"method": "HSE06, with r²SCAN's change to the finer mesh in its energy", "charge": -1, "stable_for_fermi_levels_eV": [0.71, 3.14], "net_spin_μB": 0, "structure": "One Be lies on a 4-fold site of Si, with 4 C at 1.88 to 1.91 Å. One As lies on a 4-fold site of Si, with 4 C at 1.88 to 1.94 Å. Those two atoms are 3.06 Å apart.", "energy_eV": {"HSE06": -3671.909}, "of_which_Kumagai_Oba_correction_eV": 0.167, "nearest_atoms": ["Be 0.76 -1.33 0.01", "As -0.76 1.33 -0.01", "C 0.78 0.46 -0.64", "C 2.30 -2.20 -0.63", "C -0.80 -2.20 -0.63", "C 0.75 -1.31 1.91", "C -2.36 0.45 -0.64", "C -0.79 1.36 1.93", "C -0.80 3.17 -0.64"], "next_state_found": {"method": "HSE06, with r²SCAN's change to the finer mesh in its energy", "higher_by_eV": {"HSE06": 0.08}, "net_spin_μB": 0, "structure": "One As lies on a 4-fold site of Si, with 4 C at 1.89 to 1.94 Å. One Be lies on a 4-fold site of Si, with 4 C at 1.89 to 1.91 Å. Those two atoms are 3.07 Å apart."}}], "search": {"charges_tried": [-3, -2, -1, 0, 1, 2, 3, 4, 5], "r2SCAN_relaxations_in_the_small_cell": 420, "r2SCAN_relaxations_in_the_main_cell": 41, "HSE06_relaxations": 14}, "host_crystal": {"lattice": "relaxed in r²SCAN", "primitive_cell_Å": ["3.0775 0.0000 0.0000", "-1.5388 2.6652 0.0000", "0.0000 0.0000 10.0765"], "atoms_Å": ["Si 0.0000 0.0000 10.0762", "Si 0.0000 0.0000 5.0380", "Si 0.0000 1.7768 2.5194", "Si 1.5388 0.8884 7.5577", "C 0.0000 0.0000 1.8885", "C 0.0000 0.0000 6.9268", "C 0.0000 1.7768 4.4143", "C 1.5388 0.8884 9.4526"], "static_permittivity_in_r2SCAN_xx_yy_zz": [9.7, 9.7, 10.4], "supercells": {"small": {"atoms": 96, "nearest_image_Å": 10.7}, "main": {"atoms": 160, "nearest_image_Å": 12.3, "matrix": [[0, 4, 0], [2, -1, -1], [-5, -2, 0]], "k_point": [0.188, 0.145, 0.25]}, "large": {"atoms": 320, "nearest_image_Å": 15.9}}}, "notes_on_the_results": {"notes_with_values_in_HSE06_unless_they_name_another_method": ["As_Si–Be_Si(+1) has another spin within 0.1 eV, so its spin is undecided.", "Be_Si(0) has another spin within 0.1 eV, so its spin is undecided."]}, "run_times": ["search of many r²SCAN relaxations, four at a time, in the small cell, 13 runs (96 atoms): 534 to 1,208 s each on 16 vCPUs (AMD EPYC, Intel Xeon).", "r²SCAN relaxation, in the main cell, 42 runs: 28 to 187 s each on 8 vCPUs (AMD EPYC, Intel Xeon).", "HSE06 band edges, in the primitive cell (8 atoms): 8 s on 32 vCPUs (AMD EPYC).", "r²SCAN band edges, in the primitive cell, 2 runs (8 atoms): 6 to 10 s each on 32 vCPUs (AMD EPYC).", "HSE06 relaxation, in the main cell, 15 runs: 5 to 15 s each on one H100.", "r²SCAN single point, in the main cell on 2×2×2 k-points, 21 runs: 34 to 182 s each on 16 vCPUs (AMD EPYC, Intel Xeon).", "r²SCAN single point, in the main cell, 9 runs: 22 to 78 s each on 8 vCPUs (AMD EPYC, Intel Xeon).", "r²SCAN relaxation, in the large cell: 31 s on 32 vCPUs (AMD EPYC).", "r²SCAN relaxation, in the large cell, 3 runs: 5 to 10 s each on one H100."]}